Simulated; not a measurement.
{"formula": "C24H26N8", "space_group": "P-1", "property": "spin–orbit splittings at the band edges", "method": {"name": "r²SCAN with spin–orbit coupling", "program": "dft", "known_error": "In our tests on 11 semiconductors with no atom heavier than tellurium, r²SCAN's split-off energies were typically 5% under the measured ones (in Carrier and Wei, arXiv:cond-mat/0403409), while its gaps are usually too narrow, and its spin splittings have had only one test against measurement (Sakano et al., arXiv:1205.3005)."}, "notes": ["The bands, and so the gap, were made self-consistent with spin–orbit coupling, with no atom moved.", "The crystal has an inversion, which with time reversal keeps every level twofold, so no band's spins are split.", "Coordinates of k are in the reciprocal axes of the conventional cell.", "The remaining notes are on the crystal's structure and ground state.", "In a crystal of molecules, the gap in r²SCAN+rVV10 was typically 35 to 45% narrower than by G₀W₀ in our tests."], "structure": {"cell": {"a": 7.771, "b": 8.33, "c": 8.688, "alpha": 113.69, "beta": 97.21, "gamma": 89.38}, "sites": [["C", "2i", 0.0666, 0.2215, 0.2403], ["C", "2i", 0.1195, 0.6827, 0.5072], ["C", "2i", 0.1057, 0.1824, 0.9472], ["C", "2i", 0.1827, 0.6625, 0.6582], ["C", "2i", 0.1697, 0.1626, 0.096], ["C", "2i", 0.2179, 0.6372, 0.3588], ["C", "2i", 0.2045, 0.1268, 0.8141], ["C", "2i", 0.3376, 0.789, 0.3728], ["C", "2i", 0.3556, 0.5889, 0.6822], ["C", "2i", 0.3621, 0.0535, 0.8337], ["C", "2i", 0.3904, 0.5629, 0.8464], ["C", "2i", 0.4158, 0.0382, 0.9866], ["H", "2i", -0.0191, 0.2392, 0.9383], ["H", "2i", 0.1223, 0.6009, 0.2454], ["H", "2i", 0.1585, 0.1429, 0.698], ["H", "2i", 0.2666, 0.9087, 0.3951], ["H", "2i", 0.294, 0.5222, 0.3448], ["H", "2i", 0.3059, 0.4573, 0.8427], ["H", "2i", 0.3637, 0.4645, 0.5729], ["H", "2i", 0.3924, 0.7546, 0.2546], ["H", "2i", 0.3661, 0.6814, 0.9544], ["H", "2i", 0.446, 0.8166, 0.4742], ["H", "2i", 0.4452, 0.0089, 0.7351], ["H", "2i", 0.4555, 0.6783, 0.6768], ["H", "2i", 0.525, 0.5299, 0.8675], ["N", "2i", 0.0372, 0.2557, 0.5092], ["N", "2i", 0.0863, 0.7102, 0.7828], ["N", "2i", 0.1328, 0.2056, 0.3825], ["N", "2i", 0.3215, 0.0918, 0.1153]], "relaxed_in": "r²SCAN+rVV10", "starting_structure": "a measured one from the Crystallography Open Database"}, "values": {"r²SCAN_gap_without_the_coupling_eV": 2.54, "r²SCAN_gap_with_the_coupling_eV": 2.54, "valence_top_at": "zone-boundary point k = (0.5, 0.5, −0.5)", "conduction_bottom_at": "near k = (0.5, 0.17, −0.08)", "valence_spin_splitting_meV": 0, "valence_spin_splitting_coefficient_α_eV_Å": 0, "conduction_spin_splitting_meV": 0, "conduction_spin_splitting_coefficient_α_eV_Å": 0}, "ground_state": {"method": "r²SCAN+rVV10", "program": "dft", "energy_above_hull_meV_per_atom": 210, "magnetic_order": "none"}, "notes_on_the_results": {"notes": ["Without the coupling, neither edge is a threefold level that lies clear of the other bands, so no split-off energy is given.", "The remaining notes are on the crystal's structure and ground state.", "Its volume ends 10% smaller than in the measured structure from which it began. The calculation leaves out thermal and zero-point expansion."]}, "run_times": {"this_property": ["r²SCAN single point, 2 runs (58 atoms): 8 s (3×3×3 k-mesh) and 21 s (96 k-points) on 16 vCPUs (AMD EPYC).", "r²SCAN single point with band energies, 3 runs (58 atoms, 3×3×3 k-mesh): from 17 s (bands at 60 k-points) to 31 s (bands at 108 k-points) on 16 vCPUs, summing to 66 s.", "r²SCAN+SOC single point with band energies (58 atoms, 3×3×3 k-mesh, with a search for the band edges over many further k-points): 21 s on 16 vCPUs (AMD EPYC).", "Together these used 31 vCPU-minutes."]}}